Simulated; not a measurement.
{"series": "elimination from an adsorbed fragment, as the site changes (reaction: SiH₂* → Si* + H₂(g); crystal: Si; face: (001)-2×1; cover of the other sites: H)", "what_changes": "the site", "about": "These values are gathered from the members' own records, and the series may have further members that aren't given here. A pair of members is compared in the methods that have both. The methods disagree on it if two put it in opposite orders, each by more than any stated margin, and it's otherwise too close to tell if one is within that margin. Signs are counted likewise. A percentage is null where the mean size is within the margin. Agreement between methods doesn't show that they're right.", "quantities": [{"quantity": "the barrier from the lowest earlier minimum on the surface to the saddle, in eV", "methods_and_checks": ["Plane-wave PAW DFT on slabs in the DFT code, with no zero-point terms. A learned potential proposed the structures, r²SCAN+rVV10 converged them, and any other method is a single point on those. This sort of step hasn't been checked against measurements. Where 17 of our saddles' energies from the gas were set against experiments, mostly for small molecules on silicon and metals, r²SCAN+rVV10 was off by 0.38 eV on average (70% of their mean size), and too low in 16. On the same structures the error was 0.30 eV (55%) in rev-vdW-DF2, 0.28 eV (51%) in RPBE. RPBE has no dispersion term, so can put a state that dispersion binds, as it does a large adsorbed molecule, far too high. The methods' agreement is therefore also counted without it. A value “on a cluster” is a hybrid's on the slab, corrected to the named method on a cluster that is cut from it, and so isn't independent of that hybrid's."], "members": [{"member": "bridging neighbouring atoms of two dimers in one row (Si and Si)", "r²SCAN+rVV10": 1.96, "CCSD(T) on a cluster": 2.13, "HSE06-D3(BJ)": 2.0, "rev-vdW-DF2": 1.85, "RPBE": 1.86, "ωB97M-V": 2.08}, {"member": "bridging the two atoms of one dimer (Si and Si)", "note": "Its own record lists a doubt.", "r²SCAN+rVV10": 1.91, "CCSD(T) on a cluster": 2.08, "HSE06-D3(BJ)": 1.94, "rev-vdW-DF2": 1.8, "RPBE": 1.84, "ωB97M-V on a cluster": 2.03}], "agreement": {"margin": 0.03, "all methods but CCSD(T) on a cluster and RPBE and ωB97M-V on a cluster": {"on_each_member's_sign": {"agree": 2, "disagree": 0}, "on_each_pair's_order": {"agree": 1, "disagree": 0}}, "all methods": {"on_each_member's_sign": {"agree": 2, "disagree": 0}, "on_each_pair's_order": {"agree": 0, "disagree": 0, "too_close_to_tell": 1}}, "HSE06-D3(BJ) against r²SCAN+rVV10": {"on_each_member's_sign": {"agree": 2, "disagree": 0}, "on_each_pair's_order": {"agree": 1, "disagree": 0}, "mean_difference": 0.035, "mean_absolute_difference_as_percent_of_the_mean_size": 1.8, "mean_absolute_difference_in_changes_between_members_as_percent_of_their_mean_size": 20.0}, "rev-vdW-DF2 against r²SCAN+rVV10": {"on_each_member's_sign": {"agree": 2, "disagree": 0}, "on_each_pair's_order": {"agree": 1, "disagree": 0}, "mean_difference": -0.11, "mean_absolute_difference_as_percent_of_the_mean_size": 5.7, "mean_absolute_difference_in_changes_between_members_as_percent_of_their_mean_size": 0.0}, "CCSD(T) on a cluster against r²SCAN+rVV10": {"on_each_member's_sign": {"agree": 2, "disagree": 0}, "on_each_pair's_order": {"agree": 1, "disagree": 0}, "mean_difference": 0.17, "mean_absolute_difference_as_percent_of_the_mean_size": 8.8, "mean_absolute_difference_in_changes_between_members_as_percent_of_their_mean_size": 0.0}, "RPBE against r²SCAN+rVV10": {"on_each_member's_sign": {"agree": 2, "disagree": 0}, "on_each_pair's_order": {"agree": 0, "disagree": 0, "too_close_to_tell": 1}, "mean_difference": -0.085, "mean_absolute_difference_as_percent_of_the_mean_size": 4.4, "mean_absolute_difference_in_changes_between_members_as_percent_of_their_mean_size": 60.0}}}, {"quantity": "the largest rise on the whole way from the reactants to the products, any desorption included, in eV", "methods_and_checks": ["Plane-wave PAW DFT on slabs in the DFT code, with no zero-point terms. A learned potential proposed the structures, r²SCAN+rVV10 converged them, and any other method is a single point on those. This sort of step hasn't been checked against measurements. Where 17 of our saddles' energies from the gas were set against experiments, mostly for small molecules on silicon and metals, r²SCAN+rVV10 was off by 0.38 eV on average (70% of their mean size), and too low in 16. On the same structures the error was 0.30 eV (55%) in rev-vdW-DF2, 0.28 eV (51%) in RPBE. RPBE has no dispersion term, so can put a state that dispersion binds, as it does a large adsorbed molecule, far too high. The methods' agreement is therefore also counted without it. A value “on a cluster” is a hybrid's on the slab, corrected to the named method on a cluster that is cut from it, and so isn't independent of that hybrid's."], "members": [{"member": "bridging neighbouring atoms of two dimers in one row (Si and Si)", "r²SCAN+rVV10": 1.96, "CCSD(T) on a cluster": 2.13, "HSE06-D3(BJ)": 2.0, "rev-vdW-DF2": 1.85, "RPBE": 1.86, "ωB97M-V": 2.08}, {"member": "bridging the two atoms of one dimer (Si and Si)", "note": "Its own record lists a doubt.", "r²SCAN+rVV10": 1.91, "CCSD(T) on a cluster": 2.08, "HSE06-D3(BJ)": 1.94, "rev-vdW-DF2": 1.8, "RPBE": 1.84, "ωB97M-V on a cluster": 2.03}], "agreement": {"margin": 0.03, "all methods but CCSD(T) on a cluster and RPBE and ωB97M-V on a cluster": {"on_each_member's_sign": {"agree": 2, "disagree": 0}, "on_each_pair's_order": {"agree": 1, "disagree": 0}}, "all methods": {"on_each_member's_sign": {"agree": 2, "disagree": 0}, "on_each_pair's_order": {"agree": 0, "disagree": 0, "too_close_to_tell": 1}}, "HSE06-D3(BJ) against r²SCAN+rVV10": {"on_each_member's_sign": {"agree": 2, "disagree": 0}, "on_each_pair's_order": {"agree": 1, "disagree": 0}, "mean_difference": 0.035, "mean_absolute_difference_as_percent_of_the_mean_size": 1.8, "mean_absolute_difference_in_changes_between_members_as_percent_of_their_mean_size": 20.0}, "rev-vdW-DF2 against r²SCAN+rVV10": {"on_each_member's_sign": {"agree": 2, "disagree": 0}, "on_each_pair's_order": {"agree": 1, "disagree": 0}, "mean_difference": -0.11, "mean_absolute_difference_as_percent_of_the_mean_size": 5.7, "mean_absolute_difference_in_changes_between_members_as_percent_of_their_mean_size": 0.0}, "CCSD(T) on a cluster against r²SCAN+rVV10": {"on_each_member's_sign": {"agree": 2, "disagree": 0}, "on_each_pair's_order": {"agree": 1, "disagree": 0}, "mean_difference": 0.17, "mean_absolute_difference_as_percent_of_the_mean_size": 8.8, "mean_absolute_difference_in_changes_between_members_as_percent_of_their_mean_size": 0.0}, "RPBE against r²SCAN+rVV10": {"on_each_member's_sign": {"agree": 2, "disagree": 0}, "on_each_pair's_order": {"agree": 0, "disagree": 0, "too_close_to_tell": 1}, "mean_difference": -0.085, "mean_absolute_difference_as_percent_of_the_mean_size": 4.4, "mean_absolute_difference_in_changes_between_members_as_percent_of_their_mean_size": 60.0}}}, {"quantity": "the reaction energy, in eV", "methods_and_checks": ["Plane-wave PAW DFT on slabs in the DFT code, with no zero-point terms. A learned potential proposed the structures, r²SCAN+rVV10 converged them, and any other method is a single point on those. This sort of step hasn't been checked against measurements. Where 17 of our saddles' energies from the gas were set against experiments, mostly for small molecules on silicon and metals, r²SCAN+rVV10 was off by 0.38 eV on average (70% of their mean size), and too low in 16. On the same structures the error was 0.30 eV (55%) in rev-vdW-DF2, 0.28 eV (51%) in RPBE. RPBE has no dispersion term, so can put a state that dispersion binds, as it does a large adsorbed molecule, far too high. The methods' agreement is therefore also counted without it. A value “on a cluster” is a hybrid's on the slab, corrected to the named method on a cluster that is cut from it, and so isn't independent of that hybrid's."], "members": [{"member": "bridging neighbouring atoms of two dimers in one row (Si and Si)", "r²SCAN+rVV10": 1.3, "CCSD(T) on a cluster": 1.39, "HSE06-D3(BJ)": 1.34, "rev-vdW-DF2": 1.15, "RPBE": 1.07, "ωB97M-V": 1.46}, {"member": "bridging the two atoms of one dimer (Si and Si)", "note": "Its own record lists a doubt.", "r²SCAN+rVV10": 1.75, "CCSD(T) on a cluster": 1.63, "HSE06-D3(BJ)": 1.76, "rev-vdW-DF2": 1.45, "RPBE": 1.39, "ωB97M-V on a cluster": 1.69}], "agreement": {"margin": 0.03, "all methods but CCSD(T) on a cluster and RPBE and ωB97M-V on a cluster": {"on_each_member's_sign": {"agree": 2, "disagree": 0}, "on_each_pair's_order": {"agree": 1, "disagree": 0}}, "all methods": {"on_each_member's_sign": {"agree": 2, "disagree": 0}, "on_each_pair's_order": {"agree": 1, "disagree": 0}}, "HSE06-D3(BJ) against r²SCAN+rVV10": {"on_each_member's_sign": {"agree": 2, "disagree": 0}, "on_each_pair's_order": {"agree": 1, "disagree": 0}, "mean_difference": 0.025, "mean_absolute_difference_as_percent_of_the_mean_size": 1.6, "mean_absolute_difference_in_changes_between_members_as_percent_of_their_mean_size": 6.7}, "rev-vdW-DF2 against r²SCAN+rVV10": {"on_each_member's_sign": {"agree": 2, "disagree": 0}, "on_each_pair's_order": {"agree": 1, "disagree": 0}, "mean_difference": -0.225, "mean_absolute_difference_as_percent_of_the_mean_size": 14.8, "mean_absolute_difference_in_changes_between_members_as_percent_of_their_mean_size": 33.3}, "CCSD(T) on a cluster against r²SCAN+rVV10": {"on_each_member's_sign": {"agree": 2, "disagree": 0}, "on_each_pair's_order": {"agree": 1, "disagree": 0}, "mean_difference": -0.015, "mean_absolute_difference_as_percent_of_the_mean_size": 6.9, "mean_absolute_difference_in_changes_between_members_as_percent_of_their_mean_size": 46.7}, "RPBE against r²SCAN+rVV10": {"on_each_member's_sign": {"agree": 2, "disagree": 0}, "on_each_pair's_order": {"agree": 1, "disagree": 0}, "mean_difference": -0.295, "mean_absolute_difference_as_percent_of_the_mean_size": 19.3, "mean_absolute_difference_in_changes_between_members_as_percent_of_their_mean_size": 28.9}}}]}